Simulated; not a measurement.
{"formula": "Ca2Pt6B", "space_group": "Fm-3m", "property": "surface energy and work function", "of": {"face": "(1 1 0)", "termination": "2 Pt, with Ca2Pt2B at 1.51 Å beneath it as cut"}, "method": {"name": "r²SCAN on a slab", "program": "dft", "known_error": "In our r²SCAN tests, work functions were 0.2 eV too low on average and up to 0.7 (37 faces of 16 crystals), and five elements' mean surface energies within 21% of measurement; compounds' are untested."}, "notes": ["The surface stress is rough: in our test on one face of a metal, it went from 0.8 to 1.9 N/m with the mesh and the thickness.", "The cut isn't flat, but goes round some atoms.", "The cut breaks 24.6 Ca–Pt (2.94 Å) and 24.6 Pt–Pt (2.85 Å) bonds per nm², for the two new faces together.", "The slab is bare and stoichiometric. A learned potential (PET-OMat) chose its cut and starting positions, from which r²SCAN relaxed it. A reconstruction may have been missed, and no other thickness was tried.", "The values leave out spin–orbit coupling."], "values": {"surface_energy_J_per_m2": 1.73, "work_function_eV": 4.31, "tensile_surface_stress_averaged_over_directions_N_per_m": 1.2, "outer_atoms_move_out_from_slab_middle_A": {"Pt": -0.2}}, "structure": {"cell": {"a": 8.307}, "sites": [["Ca", "8c", 0.25, 0.25, 0.25], ["Pt", "24e", 0.2573, 0, 0], ["B", "4a", 0, 0, 0]], "relaxed_in": "r²SCAN", "starting_structure": "a calculated one from the Alexandria database", "slab": {"atoms": 36, "thickness_A": 11.7, "surface_cell": {"a": 5.87, "b": 8.31, "gamma": 90.0}}}, "ground_state": {"method": "r²SCAN", "program": "dft", "energy_above_hull_meV_per_atom": 22, "magnetic_order": "none"}, "notes_on_the_results": {"notes": ["Another cut of this face gives 1.64 J/m²."]}, "run_times": {"this_property": ["The learned potential PET-OMat, first guess at the structure, which DFT may not use (9 atoms): 17 s on 4 vCPUs (Intel Xeon).", "The learned potential PET-OMat, screening and relaxations of candidate slabs, 3 runs (at most 112 atoms): from 19 s (1 face) to 78 s (7 faces) on 16 vCPUs (Intel Xeon), summing to 2.2 min.", "r²SCAN relaxation in a fixed cell, 5 runs (cell with vacuum): from 18 s (27 atoms, 49 k-points, 4 steps) to 55 s (36 atoms, 35 k-points, 5 steps) on 16 vCPUs (Intel Xeon), summing to 3.1 min.", "r²SCAN single point, 5 runs (cell with vacuum): from 15 s (27 atoms, 100 k-points) to 85 s (36 atoms, 70 k-points) on 16 vCPUs, summing to 3.5 min.", "r²SCAN single point, 3 runs (9 atoms): from 2.7 min (1,400 k-points) to 4.3 min (1,610 k-points) on 4 vCPUs (Intel Xeon), summing to 10 min.", "Together these used 3.0 vCPU-hours.", "These runs were for 5 cuts of its faces together."]}}